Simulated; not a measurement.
{"formula": "Sr7SnN6", "space_group": "Pbcn", "property": "refractive index and optical absorption", "method": {"name": "r²SCAN by independent particles, moved to HSE06's gap, without excitons, local fields, phonons or spin–orbit coupling", "program": "dft", "known_error": "In our tests on 54 crystals with direct gaps over 1.2 eV, it missed the refractive index measured below the gap by 3% on average, while Abbe numbers were about a quarter too high, and absorption near the edge was often only half the measured."}, "notes": ["The onsets share the error of HSE06's gap. In our tests on 150 semiconductors to which it gave 1 to 4 eV, HSE06 missed the measured gap by 0.3 eV on average, and was up to about 1 eV too narrow in ionic ones.", "The remaining notes are on the crystal's structure and ground state.", "The gap in r²SCAN is typically 20 to 30% too narrow, by our tests."], "caution": "Some of these results are doubtful; see the notes after them.", "values": {"refractive_index_at_long_wavelengths": 2.39, "electronic_permittivity": 5.73, "refractive_index_at_589_nm": 2.64, "refractive_index_at_589_nm_by_polarisation": {"along a": 2.65, "along b": 2.64, "along c": 2.65}, "birefringence_at_long_wavelengths": 0.012, "birefringence_at_589_nm": 0.009, "abbe_number": null, "onset_of_direct_absorption_at_1_per_μm_eV": 2.25, "onset_above_band_gap_eV": 0.3, "onset_of_direct_absorption_at_10_per_μm_eV": 3.19, "direct_absorption_at_589_nm_per_μm": 0.55, "efficiency_of_an_ideal_solar_cell_0.5_μm_thick_by_direct_absorption_percent": 17.1}, "structure": {"cell": {"a": 11.758, "b": 6.643, "c": 14.096}, "sites": [["Sr", "4c", 0, 0.0612, 0.25], ["Sr", "8d", 0.0355, 0.2308, 0.5212], ["Sr", "8d", 0.2079, 0.3976, 0.1149], ["Sr", "8d", 0.2337, 0.3437, 0.8723], ["Sn", "4c", 0, 0.5661, 0.25], ["N", "8d", 0.0573, 0.3819, 0.3601], ["N", "8d", 0.1336, 0.2471, 0.7038], ["N", "8d", 0.165, 0.0931, 0.9938]], "relaxed_in": "r²SCAN", "starting_structure": "a calculated one from the Materials Project"}, "ground_state": {"method": "r²SCAN", "program": "dft", "energy_above_hull_meV_per_atom": 28, "magnetic_order": "none"}, "notes_on_the_results": {"notes": ["Every transition is moved up by 0.49 eV, which makes the least direct gap 1.99 eV, as in HSE06. The band gap in HSE06 is 1.95 eV, and without phonons nothing is absorbed between the two.", "The transition across r²SCAN's least direct gap, at Γ, is weak: its Kane energy 2|p|²/m is 0.69 eV, as a mean over polarisations (2.1 along a, 0.00 along b and 0.00 along c). The first transition at that point whose mean Kane energy is 1 eV or more lies 0.26 eV higher.", "Some polarisation reaches 1 per μm at 2.03 eV, and at 2.34 eV all of them do, a spread of 0.31 eV. By axis, it is first reached at 2.03 eV along a, 2.26 eV along b and 2.34 eV along c.", "Up to 9 eV, the mean ε₂, smoothed by 0.1 eV, has a peak of 7.9 at 4.5 eV.", "Light of 589 nm lies above the direct gap, so the index there is the real part of a complex one, which we haven't tested and which can change fast with the wavelength. The mean index rises by 0.1873 from 656 to 486 nm, for an Abbe number of 8.8, which doesn't count, since the crystal absorbs at or near those wavelengths.", "Sunlight (AM1.5G) offers 15.7 mA/cm² above the band gap of 1.95 eV, of which a film 500 nm thick on a mirror, with no reflection at its front, absorbs 11.3. With only the radiative loss of a perfect absorber with that gap, a film's efficiency would be 17.1%."]}, "run_times": {"this_property": ["HSE06 single point with band energies (56 atoms, 6 k-points, bands at 6 k-points): 38 s on 32 vCPUs (AMD EPYC).", "r²SCAN single point with independent-particle optics (56 atoms, 16 k-points, 8-point k-mesh for the optics, 579 bands, k·p interpolation between the k-points): 6.9 min on 16 vCPUs (Intel Xeon).", "r²SCAN single point with independent-particle optics (56 atoms, 16 k-points, 1 k-point for the optics, 228 empty bands): 36 s on 16 vCPUs (AMD EPYC).", "Together these used 2.3 vCPU-hours."]}}